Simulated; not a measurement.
{"formula": "Hg5CrO6", "space_group": "C2/c", "property": "refractive index and optical absorption", "method": {"name": "r²SCAN+U by independent particles, moved to HSE06's gap, without excitons, local fields, phonons or spin–orbit coupling", "program": "dft", "known_error": "In our tests on 54 crystals with direct gaps over 1.2 eV, it missed the refractive index measured below the gap by 3% on average, while Abbe numbers were about a quarter too high, and absorption near the edge was often only half the measured."}, "notes": ["If p, d or f levels of Hg form a band edge, spin–orbit coupling mixes them, which can brighten a weak or forbidden transition, though not one that parity forbids, and can shrink the spread between polarisations.", "The onsets share the error of HSE06's gap. In our tests on eight compounds of Cr, Fe, Co or Ni without moments, HSE06's gap was always wider than the measured one, by 0.5 to 2.3 eV, about as much as it lay above plain r²SCAN's.", "Coordinates of k are in the reciprocal axes of the conventional cell.", "The remaining notes are on the crystal's structure and ground state.", "In our tests on oxides, the gap in r²SCAN with a U missed measured ones by 0.5 eV on average, and was about as often too wide as too narrow."], "structure": {"cell": {"a": 11.245, "b": 11.748, "c": 6.677, "beta": 98.05}, "sites": [["Hg", "4a", 0, 0, 0], ["Hg", "8f", 0.1615, 0.226, 0.2909], ["Hg", "8f", 0.226, 0.4245, 0.1955], ["Cr", "4e", 0, 0.6824, 0.25], ["O", "8f", 0.0049, 0.2353, 0.5508], ["O", "8f", 0.1216, 0.3977, 0.791], ["O", "8f", 0.1428, 0.0506, 0.365]], "relaxed_in": "r²SCAN+U (U = 1 eV on Cr)", "starting_structure": "a measured one from the Crystallography Open Database"}, "values": {"refractive_index_at_long_wavelengths": 2.43, "electronic_permittivity": 5.9, "refractive_index_at_589_nm": 2.68, "refractive_index_at_589_nm_by_polarisation": {"at 18° from a": 2.49, "at 10° from c": 2.6, "along b": 2.93}, "birefringence_at_long_wavelengths": 0.3, "birefringence_at_589_nm": 0.443, "abbe_number": null, "onset_of_direct_absorption_at_1_per_μm_eV": 2.4, "onset_above_band_gap_eV": 0.41, "onset_of_direct_absorption_at_10_per_μm_eV": 2.91, "direct_absorption_at_589_nm_per_μm": 0, "efficiency_of_an_ideal_solar_cell_0.5_μm_thick_by_direct_absorption_percent": 11.7}, "ground_state": {"method": "r²SCAN+U", "program": "dft", "energy_above_hull_meV_per_atom": 0, "magnetic_order": "none"}, "notes_on_the_results": {"notes": ["Every transition is moved up by 0.67 eV, which makes the least direct gap 2.18 eV, as in HSE06. The band gap in HSE06 is 1.98 eV, and without phonons nothing is absorbed between the two.", "The transition across r²SCAN+U's least direct gap, at the zone-boundary point k = (0, 1, 0), is forbidden or nearly so: its Kane energy 2|p|²/m is under 0.01 eV. The first transition at that point whose mean Kane energy is 1 eV or more lies 0.71 eV higher.", "Some polarisation reaches 1 per μm at 2.36 eV, and at 2.73 eV all of them do, a spread of 0.37 eV. The first polarisation lies at 26° from c and the last perpendicular to the bc plane, 64° apart.", "Up to 9 eV, the mean ε₂, smoothed by 0.1 eV, has peaks of 6.6 at 4.2 eV and 6.1 at 6.8 eV.", "The mean index rises by 0.3052 from 656 to 486 nm, for an Abbe number of 5.5, which doesn't count, since the crystal absorbs at or near those wavelengths.", "Sunlight (AM1.5G) offers 15.0 mA/cm² above the band gap of 1.98 eV, of which a film 500 nm thick on a mirror, with no reflection at its front, absorbs 7.7 by direct transitions. With only the radiative loss of a perfect absorber with that gap, a film's efficiency would be 11.7%."]}, "run_times": {"this_property": ["HSE06 single point with band energies (24 atoms, 36 k-points, bands at 5 k-points): 27 s on 32 vCPUs (AMD EPYC).", "r²SCAN+U single point with independent-particle optics (24 atoms, 96 k-points, 48-point k-mesh for the optics, 246 bands, k·p interpolation between the k-points): 1.7 min on 16 vCPUs (Intel Xeon).", "r²SCAN+U single point with independent-particle optics (24 atoms, 96 k-points, 1 k-point for the optics, 48 empty bands): 63 s on 16 vCPUs (Intel Xeon).", "Together these used 58 vCPU-minutes."]}}